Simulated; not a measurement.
{"series": "CH3CH(CH3)N* + O* → CH3C(CH3)N* + OH*, on the clean faces of conductors", "what_changes": "the face", "about": "These values are gathered from the members' own records, and the series may have further members that aren't given here. A pair of members is compared in the methods that have both. The methods disagree on it if two put it in opposite orders, each by more than any stated margin, and it's otherwise too close to tell if one is within that margin. Signs are counted likewise. A percentage is null where the mean size is within the margin. Agreement between methods doesn't show that they're right.", "quantities": [{"quantity": "the reaction's energy, in eV", "methods_and_checks": ["Plane-wave PAW DFT. rev-vdW-DF2 made the structures and vibrations, from starts that learned potentials proposed, and r²SCAN+rVV10, optB88-vdW and RPBE are single points on those structures. optB88-vdW is close kin to rev-vdW-DF2, so their agreement shows little, and RPBE has no dispersion, so it binds large fragments too weakly. A star marks what is adsorbed. Each fragment is alone in its cell on a clean face, where a film that grows is crowded and rough. Energies are electronic, with no zero-point energy unless they say so. Against 9 binding energies of H, O and small molecules on Ru, Rh and Ir, derived from measurements, the mean absolute error was 0.33 eV (29% of the mean size) in rev-vdW-DF2, 0.49 (43%) in r²SCAN+rVV10, 0.33 (29%) in optB88-vdW and 0.29 (25%) in RPBE. In rev-vdW-DF2, all of them were too strong. RPBE's error is mostly that of NH₃ and two alkanes, which it binds too weakly or not at all. In rev-vdW-DF2, 7 differences between them of over 0.2 eV (0.61 on average) were 25% off, and 100% had the right sign. So rev-vdW-DF2 missed our pass mark (0.2 eV and 25%, with differences under 50% off and 85% right in sign). Trends between faces are barely tested. No measured case had a halogen, a precursor or a large ligand, or was on Mo or a compound."], "members": [{"member": "Cu(111)", "rev-vdW-DF2": -0.59, "r²SCAN+rVV10": -0.64, "optB88-vdW": -0.56, "RPBE": -0.61}, {"member": "Ni(111)", "rev-vdW-DF2": 0.15, "r²SCAN+rVV10": -0.15, "optB88-vdW": 0.17, "RPBE": 0.27}], "agreement": {"margin": 0.05, "all methods but RPBE": {"on_each_member's_sign": {"agree": 1, "disagree": 1}, "on_each_pair's_order": {"agree": 1, "disagree": 0}}, "all methods": {"on_each_member's_sign": {"agree": 1, "disagree": 1}, "on_each_pair's_order": {"agree": 1, "disagree": 0}}, "r²SCAN+rVV10 against rev-vdW-DF2": {"on_each_member's_sign": {"agree": 1, "disagree": 1}, "on_each_pair's_order": {"agree": 1, "disagree": 0}, "mean_difference": -0.175, "mean_absolute_difference_as_percent_of_the_mean_size": 47.3, "mean_absolute_difference_in_changes_between_members_as_percent_of_their_mean_size": 33.8}, "optB88-vdW against rev-vdW-DF2": {"on_each_member's_sign": {"agree": 2, "disagree": 0}, "on_each_pair's_order": {"agree": 1, "disagree": 0}, "mean_difference": 0.025, "mean_absolute_difference_as_percent_of_the_mean_size": 6.8, "mean_absolute_difference_in_changes_between_members_as_percent_of_their_mean_size": 1.4}, "RPBE against rev-vdW-DF2": {"on_each_member's_sign": {"agree": 2, "disagree": 0}, "on_each_pair's_order": {"agree": 1, "disagree": 0}, "mean_difference": 0.05, "mean_absolute_difference_as_percent_of_the_mean_size": 18.9, "mean_absolute_difference_in_changes_between_members_as_percent_of_their_mean_size": 18.9}}}, {"quantity": "the barrier, as the rise from the reactants to the highest of them, the top and the products, in eV", "methods_and_checks": ["Plane-wave PAW DFT. rev-vdW-DF2 made the structures and vibrations, from starts that learned potentials proposed, and r²SCAN+rVV10, optB88-vdW and RPBE are single points on those structures. optB88-vdW is close kin to rev-vdW-DF2, so their agreement shows little, and RPBE has no dispersion, so it binds large fragments too weakly. A star marks what is adsorbed. Each fragment is alone in its cell on a clean face, where a film that grows is crowded and rough. Energies are electronic, with no zero-point energy unless they say so. Against 15 barriers of small molecules on Ru, Rh, Ir and NiAl, derived from measurements (three are those of functionals that match molecular beams, one of them RPBE), the mean absolute error was 0.41 eV (46% of the mean size) in rev-vdW-DF2, 0.50 (55%) in r²SCAN+rVV10, 0.35 (39%) in optB88-vdW and 0.16 (18%) in RPBE. On average rev-vdW-DF2 put the 7 from the gas 0.56 eV (77%) too low, the 5 splittings on the surface 0.29 eV (31%) too low and the 3 recombinations 0.28 eV (22%) too high. In rev-vdW-DF2, 29 differences between them of over 0.2 eV (0.87 on average) were 58% off, and 86% had the right sign. So rev-vdW-DF2 missed our pass mark (0.2 eV and 25%, with differences under 50% off and 85% right in sign). RPBE met it. Trends between faces are barely tested. No measured case had a halogen, a precursor or a large ligand, or was on Mo or a silicide."], "members": [{"member": "Cu(111)", "rev-vdW-DF2": 0.87, "r²SCAN+rVV10": 0.98, "optB88-vdW": 0.92, "RPBE": 0.93}, {"member": "Ni(111)", "rev-vdW-DF2": 1.24, "r²SCAN+rVV10": 1.18, "optB88-vdW": 1.29, "RPBE": 1.33}], "agreement": {"margin": 0.05, "all methods but RPBE": {"on_each_member's_sign": {"agree": 2, "disagree": 0}, "on_each_pair's_order": {"agree": 1, "disagree": 0}}, "all methods": {"on_each_member's_sign": {"agree": 2, "disagree": 0}, "on_each_pair's_order": {"agree": 1, "disagree": 0}}, "r²SCAN+rVV10 against rev-vdW-DF2": {"on_each_member's_sign": {"agree": 2, "disagree": 0}, "on_each_pair's_order": {"agree": 1, "disagree": 0}, "mean_difference": 0.025, "mean_absolute_difference_as_percent_of_the_mean_size": 8.1, "mean_absolute_difference_in_changes_between_members_as_percent_of_their_mean_size": 45.9}, "optB88-vdW against rev-vdW-DF2": {"on_each_member's_sign": {"agree": 2, "disagree": 0}, "on_each_pair's_order": {"agree": 1, "disagree": 0}, "mean_difference": 0.05, "mean_absolute_difference_as_percent_of_the_mean_size": 4.7, "mean_absolute_difference_in_changes_between_members_as_percent_of_their_mean_size": 0.0}, "RPBE against rev-vdW-DF2": {"on_each_member's_sign": {"agree": 2, "disagree": 0}, "on_each_pair's_order": {"agree": 1, "disagree": 0}, "mean_difference": 0.075, "mean_absolute_difference_as_percent_of_the_mean_size": 7.1, "mean_absolute_difference_in_changes_between_members_as_percent_of_their_mean_size": 8.1}}}]}